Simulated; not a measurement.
{"formula": "Y6AlSb2", "space_group": "P-62m", "property": "Mössbauer parameters", "of": {"nucleus": "121Sb"}, "method": {"name": "r²SCAN+rVV10", "program": "dft", "known_error": "In our tests its isomer shifts missed 16 measured ones by 0.5 mm/s on average, and its quadrupole couplings missed 83 measured ones of various elements, three of them Sb's, by 10% in the median."}, "notes": ["The parameters are for atoms at rest. Velocities are for the γ ray of 37.13 keV. The coupling is eQVzz, for the ground level's tabulated quadrupole moment Q of −543 mb (Stone, IAEA, INDC(NDS)-0833, 2021).", "The hyperfine field rests on the calculated magnetic order, leaves out its orbital and dipolar parts, and isn't given as a value. At Sb in Pd₂MnSb it was 15% too large (Phys. Rev. C 13, OSTI 7362589).", "The isomer shift is against InSb, from the density at the nucleus by a straight line that is fitted to the measured shifts of 16 sites. In our tests that line put InSb itself at +0.47 mm/s, and not at zero. How well it ranks similar crystals hasn't been tested.", "Spin–orbit coupling is left out, which can move the gradients at and beside Sb. In our tests it moved some heavy elements' by next to nothing, and Bi's in Bi₂Se₃ by over half.", "The gradients are those of the magnetic state, whose order, uneven filling of the orbitals or slight distortion can give a site a gradient or an asymmetry that the structure's symmetry forbids.", "The remaining notes are on the crystal's structure and ground state.", "r²SCAN+rVV10 can give a metal moments that are too large, or that the real one lacks, and can choose the wrong order."], "structure": {"cell": {"a": 8.134, "c": 4.424}, "sites": [["Y", "3f", 0.4086, 0, 0], ["Y", "3g", 0.7547, 0, 0.5], ["Al", "1a", 0, 0, 0], ["Sb", "2d", "1/3", "2/3", 0.5]], "relaxed_in": "r²SCAN+rVV10", "starting_structure": "a calculated one from the Alexandria database"}, "values": {"sites": {"Sb": {"isomer_shift_mm_per_s": 1.84, "quadrupole_coupling_mm_per_s": -0.85, "Vzz_1e21_V_per_m2": 1.94, "asymmetry": 0, "Vzz_axis": "along c", "contact_hyperfine_field_T": null}}}, "ground_state": {"method": "r²SCAN+rVV10", "program": "dft", "energy_above_hull_meV_per_atom": 0, "magnetic_order": "ferromagnetic"}, "notes_on_the_results": {"notes": ["At Sb the calculation gives a contact hyperfine field of +2.7 T, counted as positive along the crystal's net spin moment.", "By Löwdin's projections, Sb's valence shell holds 1.50 s and 3.96 p electrons, of which the p orbital along the axis of Vzz holds 1.32 electrons, and the two across it 1.32 each on average. These counts move charge from anions to cations, so they compare only between sites with like neighbours, and to about 0.03 electron. In our tests an imbalance of under 0.2 electron followed the gradient poorly. In a few test crystals an s electron was worth about −19 mm/s of shift, and a p electron +1."]}, "run_times": {"this_property": ["r²SCAN+rVV10 single point with electric field gradients, 2 runs (9 atoms, spin-polarised): 55 s (960 k-points) and 90 s (1,900 k-points) on 16 vCPUs (AMD EPYC).", "r²SCAN+rVV10 single point (9 atoms, 396 k-points, spin-polarised): 40 s on 16 vCPUs (AMD EPYC).", "Together these used 49 vCPU-minutes."]}}